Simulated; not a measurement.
{"reaction": "MoBr4 + SiH4 → MoHBr3 + SiH3Br", "what": "Exchange of Br in molybdenum tetrabromide with SiH4, giving the hydride and SiH3–Br, in the gas", "about": "Each species is calculated as one uncharged molecule in vacuum, in its lowest form found, whatever its form in a real solid, liquid or vapour. Molecules are chosen to fill series, and some have never been made.", "series": ["Exchange of Br in MBr4 with SiH4, giving the hydride and SiH3–Br, in the gas", "Exchange of X in MoX4 with SiH4, giving the hydride and SiH3–X, in the gas", "Exchange of Br in MoBr4 with a co-reactant, in the gas"], "method": {"program": "The DFT code, in Gaussian basis sets, with all electrons and scalar relativity (X2C).", "structures": "Shapes, conformers and spins were searched with the learned potential OrbMol-v2. The lowest few of each spin were then relaxed in PBE0-D3(BJ), which also gave the harmonic vibrations. That used x2c-TZVPPall on C and H, and the energies' basis on other atoms.", "energies": "Single points on those structures, each with a search for lower electronic states, in x2c-TZVPPall (quadruple zeta from K on) with added diffuse functions, and with no counterpoise correction. Open shells are unrestricted, and so is a singlet where that lowers it. Each species has the spin that is lowest in ωB97M-V, which is the main method. ωB97M(2) is a double hybrid. Its second-order term can fail badly for a partly filled d shell, above all in the first row.", "CCSD(T)": "On restricted Hartree–Fock orbitals, in x2c-TZVPPall, plus MP2's change on going to x2c-QZVPPall with added diffuse functions. Hf to Hg instead have cc-pwCVTZ-PP and cc-pwCVQZ-PP, with core potentials. The valence is correlated, with any shells just under it, and the rest is frozen. It isn't extrapolated to a complete basis.", "thermal_terms": "An ideal gas at 1 bar, of rigid rotors with PBE0-D3(BJ)'s unscaled harmonic vibrations. The entropy of modes under about 100 cm⁻¹ is damped by Grimme's formula. Only one conformer counts, so entropies and free energies of floppy molecules are rough. All the methods share these terms, and the spin–orbit shift.", "charges_and_bond_orders": "Intrinsic charges and spin populations come from the DFT code's own form of intrinsic atomic orbitals, and bond orders are Wiberg–Mayer indices in similar orbitals.", "spin_orbit_coupling": "Its shift is that of self-consistent two-component PBE0, in a triple-zeta basis with spin–orbit core potentials on heavy atoms. A light degenerate radical has its first-order lowering instead, and a free F, Cl or Br atom has its hydride's shift plus that lowering (an atom's from the DFT code's built-in PBE atom)."}, "check_against_measurements": "This reaction counts as unchecked, as the check had too few cases like it. On 30 measured exchange enthalpies (nearly all the mean, per ligand, of replacing all of a centre's halides, methyls or hydrides with HF or water), ωB97M-V is off by a mean of 5 kJ/mol (11%), and passes the marks that were set beforehand.", "check_of_the_search": "Of 139 random reactions that were searched again, with 2.5 times the effort and other random starts, 0 of 263 species and 2 of 32 saddles came out over 4 kJ/mol lower. The largest fall in a barrier was 41 kJ/mol (13%). The reaction enthalpies moved by a mean of 0.1 kJ/mol (0.04%). That leaves out 1 whose repeat hadn't ended.", "products_less_reactants": {"enthalpy_at_298_K_kJ_per_mol": {"ωB97M-V": 28.1, "PBE0-D3(BJ)": 38.8, "r²SCAN-D4": 45.7, "ωB97M(2)": 44.5, "CCSD(T)": 33.7}, "agreement": "The 5 values agree on its sign. They span 18 kJ/mol, or 63% of ωB97M-V's.", "its_parts_kJ_per_mol": {"ωB97M-V electronic energy": 30.0, "spin–orbit shift": 0.2, "PBE0-D3(BJ) zero-point energy": 0.5, "heating to 298 K": -2.6}, "PBE0-D3(BJ)_entropy_at_298_K_J_per_mol_K": 35, "ωB97M-V_Gibbs_energy_at_1_bar_kJ_per_mol": {"298 K": 18, "500 K": 9, "700 K": -1}, "D3(BJ)_dispersion's_part_of_PBE0's_value_kJ_per_mol": 4.8}, "barrier": {"path": "One step, in the reactant's spin, in which one molecule of silane passes a hydrogen to the centre and takes the ligand, through a four-membered ring. No other mechanism was searched, and one may be faster. Oxidative addition followed by reductive elimination, a common path on a centre with d electrons to spare, wasn't searched.", "search": "It's the lowest found in 16 tries with the learned potential OrbMol-v2, refined in PBE0-D3(BJ). It was followed downhill to both sides in PBE0-D3(BJ) too.", "check_against_measurements": "This kind of step is unchecked, as the check had no such case. A check on 9 measured activation energies (of β-hydride elimination from alkyls of B, Al and Ga, and of the decay of SiH4, Si2H6 and GeH4) missed its marks, as only 5 gave a saddle in PBE0. With ωB97M-V added for such saddles, 9 of the same cases give one, and ωB97M-V is off by a mean of 10 kJ/mol (6.3%), and most on Si2H6, whose saddle lies under its products. Its changes between like molecules are 83% off, and too few are clear for a verdict.", "from_the_separate_reactants_to_the_saddle_without_tunnelling": {"enthalpy_at_298_K_kJ_per_mol": {"ωB97M-V": 94.3, "PBE0-D3(BJ)": 82.7, "r²SCAN-D4": 92.8, "ωB97M(2)": 97.0, "CCSD(T)": 94.1}, "agreement": "The 5 values agree on its sign. They span 14 kJ/mol, or 15% of ωB97M-V's.", "its_parts_kJ_per_mol": {"ωB97M-V electronic energy": 92.5, "spin–orbit shift": -0.7, "PBE0-D3(BJ) zero-point energy": 5.8, "heating to 298 K": -3.3}, "PBE0-D3(BJ)_entropy_at_298_K_J_per_mol_K": -131, "ωB97M-V_Gibbs_energy_at_1_bar_kJ_per_mol": {"298 K": 133, "500 K": 160, "700 K": 186}, "D3(BJ)_dispersion's_part_of_PBE0's_value_kJ_per_mol": -19.8}, "saddle_in_PBE0-D3(BJ)": {"imaginary_wavenumber_cm⁻¹": 186, "breaking": [{"bond": "Si–H", "length_Å": 1.718, "order": 0.4}, {"bond": "Mo–Br", "length_Å": 2.614, "order": 0.54}], "forming": [{"bond": "Mo–H", "length_Å": 1.737, "order": 0.49}, {"bond": "Br–Si", "length_Å": 2.634, "order": 0.36}], "moving_hydrogen's_intrinsic_charge_e": -0.11, "centre's_intrinsic_charge_e": 0.9, "atoms_Å": "Mo 0.000 0.000 0.000; Br 0.713 2.186 -0.700; Br -2.014 0.442 1.194; Br 1.968 -0.717 1.154; Br -0.836 -2.472 -0.159; Si 0.976 -1.856 -1.968; H 0.097 -0.408 -1.685; H 2.006 -0.929 -2.524; H 0.073 -2.280 -3.055; H 1.748 -2.928 -1.311"}}, "rates": {"method": "Transition-state theory for this one path, with no tunnelling or recrossing, for a free precursor molecule in 100 Pa of the co-reactant. It's capped where the step or its reverse would outrun the collisions of hard spheres 5 Å across. Oxidative addition followed by reductive elimination, a common path on a centre with d electrons to spare, wasn't searched. It's the forward rate alone, in the high-pressure limit, so a small molecule at a reactor's pressure can be far slower, and a surface far faster. The rates aren't checked against measurements, and an error of 10 kJ/mol changes one 8-fold at 300 °C. The methods share their entropies, whose error can be tenfold too, and isn't in the spread.", "200 °C": {"log10_of_the_rate_per_s": {"ωB97M-V": -7.3, "PBE0-D3(BJ)": -6.0, "r²SCAN-D4": -7.1, "ωB97M(2)": -7.6, "CCSD(T)": -7.3}, "spread_across_methods_in_powers_of_ten": 1.6, "in_ωB97M-V": {"set_by": "the saddle", "ΔH_kJ_per_mol": 95, "log10_of_the_prefactor_of_exp(−ΔH/RT)_per_s": 3.2}}, "300 °C": {"log10_of_the_rate_per_s": {"ωB97M-V": -5.4, "PBE0-D3(BJ)": -4.3, "r²SCAN-D4": -5.2, "ωB97M(2)": -5.6, "CCSD(T)": -5.4}, "spread_across_methods_in_powers_of_ten": 1.3, "in_ωB97M-V": {"set_by": "the saddle", "ΔH_kJ_per_mol": 96, "log10_of_the_prefactor_of_exp(−ΔH/RT)_per_s": 3.3}}, "400 °C": {"log10_of_the_rate_per_s": {"ωB97M-V": -4.0, "PBE0-D3(BJ)": -3.1, "r²SCAN-D4": -3.9, "ωB97M(2)": -4.2, "CCSD(T)": -4.0}, "spread_across_methods_in_powers_of_ten": 1.1, "in_ωB97M-V": {"set_by": "the saddle", "ΔH_kJ_per_mol": 96, "log10_of_the_prefactor_of_exp(−ΔH/RT)_per_s": 3.4}}}, "species": [{"species": "MoBr4", "name": "molybdenum tetrabromide", "formula": "Br4Mo", "spin": "triplet", "⟨S²⟩_in_ωB97M-V": 2.015, "spins_tried": ["singlet", "triplet"], "electronic_energies_of_other_low_spins_over_this_one_kJ_per_mol": {"broken-symmetry singlet (a mixture of spins, with ⟨S²⟩ = 1.00 in ωB97M-V)": {"ωB97M-V": 30.6, "PBE0-D3(BJ)": 33.8, "r²SCAN-D4": 39.0, "ωB97M(2)": 29.9}}, "starts_relaxed": {"by the learned potential": 22, "by DFT, until clearly higher": 10}, "in_PBE0-D3(BJ)": {"bonds_to_the_centre": [{"ligand": "Br", "count": 4, "distances_Å": {"Mo–Br": 2.37}, "bond_order": 1.05, "relaxed_force_constant_N_per_m": 237, "ligand's_intrinsic_charge_e": -0.24}], "angles_degrees": {"Br–Mo–Br": [109, 110]}, "centre's_charge_e": {"intrinsic": 0.96, "Bader": 1.61}, "centre's_intrinsic_spin_population": 1.75, "dipole_moment_D": 0.0, "highest_filled_level_eV": -7.07, "orbital_gap_eV": 3.52, "zero_point_energy_kJ_per_mol": 9.1, "entropy_at_298_K_J_per_mol_K": 406, "strongest_harmonic_infrared_bands_[cm⁻¹,km/mol]": [[323, 175]], "atoms_Å": "Mo 0.000 0.000 0.000; Br -0.160 1.932 -1.363; Br -1.254 0.328 1.984; Br 2.271 -0.388 0.557; Br -0.852 -1.872 -1.177"}}, {"species": "SiH4", "name": "silane", "formula": "H4Si", "smiles": "[SiH4]", "spin": "singlet"}, {"species": "MoHBr3", "name": "tribromohydridomolybdenum", "formula": "HBr3Mo", "spin": "triplet", "⟨S²⟩_in_ωB97M-V": 2.017, "spins_tried": ["singlet", "triplet"], "electronic_energies_of_other_low_spins_over_this_one_kJ_per_mol": {"broken-symmetry singlet (a mixture of spins, with ⟨S²⟩ = 1.00 in ωB97M-V)": {"ωB97M-V": 35.5, "PBE0-D3(BJ)": 36.1, "r²SCAN-D4": 37.6, "ωB97M(2)": 34.1}}, "starts_relaxed": {"by the learned potential": 22, "by DFT, until clearly higher": 10}, "in_PBE0-D3(BJ)": {"bonds_to_the_centre": [{"ligand": "H", "count": 1, "distances_Å": {"Mo–H": 1.649}, "bond_order": 0.9, "relaxed_force_constant_N_per_m": 233, "ligand's_intrinsic_charge_e": -0.1}, {"ligand": "Br", "count": 3, "distances_Å": {"Mo–Br": 2.367}, "bond_order": 1.04, "relaxed_force_constant_N_per_m": 235, "ligand's_intrinsic_charge_e": -0.26}], "angles_degrees": {"Br–Mo–Br": [118], "Br–Mo–H": [98]}, "centre's_charge_e": {"intrinsic": 0.87, "Bader": 1.52}, "centre's_intrinsic_spin_population": 1.94, "dipole_moment_D": 0.47, "highest_filled_level_eV": -7.13, "orbital_gap_eV": 3.6, "zero_point_energy_kJ_per_mol": 23.7, "entropy_at_298_K_J_per_mol_K": 382, "strongest_harmonic_infrared_bands_[cm⁻¹,km/mol]": [[244, 1], [330, 80], [427, 78], [2011, 40]], "atoms_Å": "Mo 0.000 0.000 0.000; H -0.208 1.062 -1.244; Br 1.586 1.254 1.230; Br 0.773 -1.840 -1.273; Br -2.238 -0.035 0.770"}}, {"species": "SiH3Br", "name": "bromosilane", "formula": "H3BrSi", "spin": "singlet", "starts_relaxed": {"by the learned potential": 16, "by DFT, until clearly higher": 3}, "in_PBE0-D3(BJ)": {"bonds_to_the_centre": [{"ligand": "H", "count": 3, "distances_Å": {"Si–H": 1.48}, "bond_order": 0.94, "relaxed_force_constant_N_per_m": 290, "ligand's_intrinsic_charge_e": -0.11}, {"ligand": "Br", "count": 1, "distances_Å": {"Si–Br": 2.217}, "bond_order": 0.96, "relaxed_force_constant_N_per_m": 234, "ligand's_intrinsic_charge_e": -0.28}], "angles_degrees": {"Br–Si–H": [108], "H–Si–H": [111]}, "centre's_charge_e": {"intrinsic": 0.62, "Bader": 2.69}, "dipole_moment_D": 1.25, "highest_filled_level_eV": -8.46, "orbital_gap_eV": 7.8, "zero_point_energy_kJ_per_mol": 67.2, "entropy_at_298_K_J_per_mol_K": 263, "strongest_harmonic_infrared_bands_[cm⁻¹,km/mol]": [[428, 40], [921, 284], [942, 96], [2240, 58], [2255, 161]], "atoms_Å": "Si 0.000 0.000 0.000; H -0.192 -1.029 -1.046; H -1.290 0.641 0.340; H 0.618 -0.595 1.205; Br 1.367 1.556 -0.791"}}], "run_times": ["search over shapes, conformers and spins, with the learned potential OrbMol-v2, 4 runs (5 atoms): 10 to 19 s each on 4 vCPUs (AMD EPYC).", "PBE0-D3(BJ) relaxations and vibrations, in the DFT code (5 atoms): 3,394 s on 8 vCPUs (AMD EPYC).", "single points in four functionals, with PBE0's charges and bond orders, in the DFT code, 3 runs (5 to 10 atoms): 172 to 444 s each on 8 vCPUs (AMD EPYC, Intel Xeon).", "PBE0-D3(BJ) relaxations and vibrations, in the DFT code, 3 runs (5 atoms): 10 to 5,676 s each on 4 vCPUs (AMD EPYC).", "single points in four functionals, with PBE0's charges and bond orders, in the DFT code, 4 runs (5 atoms): 12 to 413 s each on 4 vCPUs (AMD EPYC).", "PBE0 single points without and with spin–orbit coupling, in the DFT code, 4 runs (5 atoms): 2 to 238 s each on 4 vCPUs (AMD EPYC).", "CCSD(T) in a triple-zeta basis, and MP2 in a quadruple-zeta one, in the DFT code, 2 runs (5 atoms): 311 to 861 s each on 16 vCPUs (AMD EPYC).", "CCSD(T) in a triple-zeta basis, and MP2 in a quadruple-zeta one, in the DFT code, 2 runs (5 atoms): 5 to 7 s each on 4 vCPUs (AMD EPYC).", "search for the saddle point, with the learned potential OrbMol-v2 (10 atoms): 126 s on 4 vCPUs (AMD EPYC).", "PBE0-D3(BJ) saddle search and vibrations, in the DFT code (10 atoms): 3,744 s on 8 vCPUs (Intel Xeon).", "PBE0 single points without and with spin–orbit coupling, in the DFT code (10 atoms): 112 s on 8 vCPUs (AMD EPYC).", "CCSD(T) in a triple-zeta basis, and MP2 in a quadruple-zeta one, in the DFT code (10 atoms): 100 s on one H200."]}